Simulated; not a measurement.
{"formula": "FeNi", "space_group": "I4_1/amd", "property": "magnetocrystalline anisotropy and orbital moments", "method": {"name": "r²SCAN with spin–orbit coupling, in the projected form, by second variation, summed by tetrahedra", "program": "dft", "known_error": "On 20 ferromagnetic metals in our tests, given their measured structures and orders, it had the measured easy direction for 16 and the anisotropy constant within a factor of two for 10, but another order can reverse its sign. r²SCAN has no unique form for spins that can tilt. On 60 random magnets with small cells, in the DFT code but with smearing, older PAW data and coarser k-meshes, the spin–orbit part in its multicollinear form, which we trust less, differed from the projected form's by a median of 21%, and had the other sign for 6. In the projected form, second variation came within 10% of self-consistent runs for 56 of the 58 of those that had both."}, "notes": ["The anisotropy is for 0 K, and includes the dipolar energy. We haven't tested the orbital moments against measurements.", "The remaining notes are on the crystal's structure and ground state.", "r²SCAN puts the magnetic metals Cr, Fe and Co too low in energy beside many of their compounds, so one that has been made can seem unstable, most of all where that element is among its competing phases.", "r²SCAN can give a metal moments that are too large, or that the real one lacks, and can choose the wrong order."], "caution": "The crystal's structure or ground state is in some doubt; see the notes after the results.", "structure": {"origin_choice": 2, "cell": {"a": 3.508, "c": 7.328}, "sites": [["Fe", "4a", 0, 0.75, 0.125], ["Ni", "4b", 0, 0.25, 0.375]], "relaxed_in": "r²SCAN", "starting_structure": "a calculated one from the Alexandria database"}, "values": {"anisotropy_constant_MJ_per_m3": -1.14, "anisotropy_energy_meV_per_magnetic_atom": -0.08, "easy_plane_at_right_angles_to": "c", "direction_is_clear_of_the_k_point_error": true, "field_that_turns_it_out_of_the_plane_T": 1.5, "spin_magnetisation_T": 1.9, "orbital_moments_μB": {"spins along c": {"Fe": 0.047, "Ni": 0.052}, "spins along a": {"Fe": 0.057, "Ni": 0.053}}}, "measured": ["Measured on FeNi (L1_0, P4/mmm): magnetic anisotropy constant 1.3 MJ/m³ (uniaxial Ku, partially ordered, order parameter 0.4).", "Measured on FeNi (L1_0, P4/mmm): magnetic anisotropy constant 1.3 MJ/m³ (298 K).", "Measured on Ni50Fe50 (fcc, Fm-3m): saturation magnetisation 1.6 T."], "ground_state": {"method": "r²SCAN", "program": "dft", "energy_above_hull_meV_per_atom": 47, "magnetic_order": "ferromagnetic"}, "notes_on_the_results": {"notes": ["Spin–orbit coupling is added to the collinear state by second variation. In r²SCAN the spin moments within atomic spheres are Fe 3.02, Ni 0.84 μB. The magnetic atoms are taken to be those of Fe and Ni.", "The spins lie in the plane at right angles to c. Along c they cost 0.080 meV per magnetic atom more, so K = −1.14 MJ/m³, to within about 0.02 from the k-points and how they are summed.", "In meV per magnetic atom, the energy along a less that along c is made of −0.085 from spin–orbit coupling in second variation with smearing, −0.002 from removing the smearing and +0.008 from the dipolar fields between the atoms (without a sample's shape). Half the change in each element's spin–orbit energy is Fe −0.103, Ni +0.020. That splits what two elements cause together equally between them, and would add up to the first part if second order were exact.", "Orbital moments are means over a site's atoms, projected on orthogonalised (Löwdin) atomic orbitals, in second variation, and positive where parallel to the atom's spin.", "As a magnet it has no easy axis, and so no magnetic hardness.", "The dipolar part is summed over the spin density of the run without spin–orbit coupling. It leaves out each atom's field on itself, taking an atom to be all the points that lie nearest to it. With touching spheres as the atoms, it would be +0.007 meV per magnetic atom, in place of +0.008.", "In its projected form, r²SCAN sees the spin density only along the direction that is being tested, so a tilt of the spins away from that direction has no exchange field.", "The finest k-mesh has 6,912 points. The directions' energies are summed on it by tetrahedra, which have no smearing but converge more slowly with the k-mesh. The density, the spin and orbital moments and the elements' shares have a Gaussian smearing of 0.1 eV. The PAW data and the cutoff, of 561 eV, are the defaults of the DFT code.", "The remaining notes are on the crystal's structure and ground state.", "The crystal lies 47 meV per atom above another structure of this formula, a measured one (COD 9010017) in space group P4/mmm."]}, "run_times": {"this_property": ["r²SCAN single point (4 atoms, 864 k-points, spin-polarised): 8 s on 4 vCPUs (Intel Xeon).", "NumPy and SciPy, dipolar sum over the spin density: 2 s on 4 vCPUs (Intel Xeon).", "r²SCAN single point with force-theorem magnetic anisotropy, continued from the converged state (4 atoms, 864 k-points, 6,912-point k-mesh for the non-self-consistent bands, spin-polarised): 72 s on 4 vCPUs (Intel Xeon).", "Together these used 5.5 vCPU-minutes."]}}